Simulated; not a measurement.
{"formula": "Mg3ZnO4", "space_group": "Cmmm", "property": "phonon spectrum", "method": {"name": "harmonic phonons by finite displacements in r²SCAN", "program": "The DFT code for the forces and phonopy 4.13 for the dynamical matrices, with our own scripts for the force constants, their interpolation and the sums", "known_error": "In our tests of r²SCAN on insulators without moments, the highest optical frequency at Γ, without any longitudinal shift, was typically 1.3% from the measured one (91 crystals) and the entropy at 298 K 1.2% (62), with nine in ten within about 6 and 4%, but one soft polar mode was 30% too low. Those tests had phonopy's usual interpolation, and not this one, which hasn't been tested against measurement. It's least sure for the softest sound waves, which it can make too stiff or too soft, and so for the displacements, above all in layers, chains or molecules."}, "notes": ["The force constants are from frozen waves at 8 distinct wavevectors, on a superlattice that is at least 11 Å across.", "The LO–TO splitting is from Born charges and ε∞ found by perturbation theory with r²SCAN.", "The optical frequencies at Γ are without the shift of the longitudinal modes.", "The sums over the modes are given whether or not the crystal survives to each temperature, and leave out anharmonicity and thermal expansion.", "An instability between the calculated wavevectors could be missed, as could a weak one to a uniform strain.", "The Debye temperature is that of a Debye spectrum with the same mean frequency, and can lie far from the usual one, which rests on the sound waves.", "Wavevectors q are in the reciprocal axes of the conventional cell. After ≡ comes the shortest equivalent one.", "The remaining notes are on the crystal's structure and ground state.", "The gap in r²SCAN is typically 20 to 30% too narrow, by our tests."], "values": {"has_imaginary_modes": false, "highest_frequency_cm-1": 686, "optical_frequencies_at_gamma_cm-1": [157, 191, 202, 265, 268, 283, 325, 325, 350, 351, 362, 368, 376, 393, 431, 434, 481, 515, 541, 560, 578], "highest_longitudinal_frequency_at_gamma_cm-1": 686, "frequencies_at_zone_boundary_cm-1": {"q = (1/2, 1/2, 0)": [118, 132, 162, 162, 196, 225, 273, 309, 318, 325, 326, 351, 373, 373, 386, 393, 398, 428, 430, 445, 536, 554, 629, 670], "q = (1, 0, 0) ≡ (0, 1, 0)": [125, 152, 187, 206, 209, 235, 255, 309, 314, 325, 335, 337, 355, 400, 405, 407, 408, 409, 444, 450, 554, 571, 585, 624], "q = (1, 0, 1/2)": [154, 158, 181, 261, 274, 280, 280, 283, 325, 326, 350, 350, 372, 395, 430, 432, 433, 436, 494, 515, 536, 540, 560, 579], "q = (0, 0, 1/2)": [156, 178, 217, 255, 306, 315, 316, 338, 355, 361, 370, 373, 399, 400, 426, 442, 447, 451, 483, 486, 490, 490, 559, 586], "q = (1/2, 1/2, 1/2)": [158, 171, 193, 269, 276, 315, 323, 326, 336, 386, 390, 396, 399, 409, 425, 426, 428, 436, 439, 450, 534, 542, 548, 561]}, "dispersion_cm-1": {"(ζ, 0, 0)": {"ζ = 0": [0, 0, 0, 157, 191, 210, 265, 268, 283, 325, 325, 350, 351, 362, 376, 393, 430, 434, 473, 515, 541, 560, 578, 685], "ζ = 1/4*": [61, 77, 117, 157, 195, 216, 255, 276, 282, 337, 340, 346, 363, 369, 373, 392, 426, 444, 450, 473, 531, 585, 592, 678], "ζ = 1/2*": [108, 138, 166, 180, 214, 232, 241, 270, 321, 330, 351, 364, 376, 380, 386, 397, 402, 402, 409, 482, 512, 595, 610, 657], "ζ = 3/4*": [123, 165, 169, 202, 215, 239, 266, 282, 295, 342, 348, 358, 371, 385, 393, 397, 400, 403, 417, 482, 521, 583, 614, 626], "ζ = 1": [125, 152, 187, 206, 209, 235, 255, 309, 314, 325, 335, 337, 355, 400, 405, 407, 408, 409, 444, 450, 554, 571, 585, 624]}, "(0, ζ, 0)": {"ζ = 0": [0, 0, 0, 157, 202, 204, 265, 268, 283, 325, 325, 350, 351, 368, 375, 376, 431, 434, 481, 510, 541, 560, 578, 686], "ζ = 1/4*": [54, 55, 79, 159, 205, 206, 263, 266, 279, 327, 340, 351, 361, 372, 379, 379, 429, 432, 467, 496, 541, 564, 584, 680], "ζ = 1/2*": [99, 103, 147, 167, 211, 219, 261, 264, 268, 332, 353, 366, 370, 385, 392, 395, 421, 426, 436, 464, 546, 565, 590, 662], "ζ = 3/4*": [121, 138, 180, 189, 210, 250, 257, 263, 283, 336, 354, 360, 360, 393, 403, 411, 416, 417, 430, 443, 559, 559, 589, 638], "ζ = 1": [125, 152, 187, 206, 209, 235, 255, 309, 314, 325, 335, 337, 355, 400, 405, 407, 408, 409, 444, 450, 554, 571, 585, 624]}, "(0, 0, ζ)": {"ζ = 0": [0, 0, 0, 170, 191, 202, 265, 268, 284, 325, 325, 350, 351, 362, 368, 393, 431, 434, 481, 515, 541, 560, 578, 679], "ζ = 1/8*": [61, 77, 115, 192, 198, 204, 266, 285, 312, 337, 359, 359, 362, 365, 377, 392, 423, 449, 465, 500, 534, 554, 571, 672], "ζ = 1/4*": [114, 138, 179, 213, 224, 267, 274, 322, 355, 356, 365, 373, 380, 397, 401, 414, 427, 432, 464, 481, 513, 535, 550, 652], "ζ = 3/8*": [146, 169, 207, 236, 274, 288, 342, 347, 350, 356, 363, 382, 405, 405, 408, 417, 418, 470, 473, 485, 507, 508, 527, 619], "ζ = 1/2": [156, 178, 217, 255, 306, 315, 316, 338, 355, 361, 370, 373, 399, 400, 426, 442, 447, 451, 483, 486, 490, 490, 559, 586]}}, "density_of_states": {"bin_width_cm-1": 40, "percent_of_modes": [0, 0, 1, 6, 7, 4, 7, 7, 10, 17, 15, 7, 3, 7, 4, 2, 1, 0]}, "mean_frequency_cm-1": 368, "mean_frequency_by_element_cm-1": {"Mg": 345, "Zn": 182, "O": 431}, "debye_temperature_of_the_mean_frequency_K": 706, "widest_gap_cm-1": 0, "zero_point_energy_meV_per_atom": 68.4, "vibrational_free_energy_meV_per_atom": {"50 K": 68, "100 K": 68, "200 K": 62, "298 K": 49, "600 K": -26, "1000 K": -181}, "vibrational_entropy_J_per_K_mol_atoms": {"50 K": 0.3, "100 K": 2.3, "200 K": 9.0, "298 K": 15.8, "600 K": 30.8, "1000 K": 43.0}, "isochoric_heat_capacity_J_per_K_mol_atoms": {"50 K": 1.1, "100 K": 5.4, "200 K": 14.5, "298 K": 19.1, "600 K": 23.2, "1000 K": 24.3}, "isochoric_specific_heat_at_298_K_J_per_g_K": 0.754, "mean_on_site_force_constant_N_per_m": {"Mg": 185, "Zn": 149, "O": 186}, "rms_displacement_along_one_axis_at_298_K_Å": {"Mg": 0.065, "Zn": 0.068, "O": 0.065}, "rms_displacement_along_one_axis_at_0_K_Å": {"Mg": 0.047, "Zn": 0.04, "O": 0.052}, "rms_displacement_by_axis_at_298_K_Å": {"Mg": {"a": 0.065, "b": 0.065, "c": 0.064}, "Zn": {"a": 0.068, "b": 0.068, "c": 0.069}, "O": {"a": 0.065, "b": 0.065, "c": 0.065}}}, "structure": {"cell": {"a": 5.965, "b": 8.44, "c": 2.987}, "sites": [["Mg", "2a", 0, 0, 0], ["Mg", "4f", 0.25, 0.25, 0.5], ["Zn", "2b", 0.5, 0, 0], ["O", "4h", 0.2452, 0, 0.5], ["O", "4i", 0, 0.2473, 0]], "relaxed_in": "r²SCAN", "starting_structure": "a calculated one from the Alexandria database"}, "ground_state": {"method": "r²SCAN", "program": "dft", "energy_above_hull_meV_per_atom": 24, "magnetic_order": "none"}, "notes_on_the_results": {"notes": ["For the interpolation, each force constant, apart from the dipoles' part, which is summed by Ewald's method, is shared among its pair's periodic images, with weights that fall as the seventh power of their distance, and the shares are then adjusted to meet Born and Huang's conditions of rotational invariance and zero stress. That leaves the modes at the superlattice's own wavevectors as they were calculated.", "The zone's boundary is listed only where a wave doubles the cell. The softest mode there has 92% of its kinetic energy on Zn, and moves the atoms mostly along c. Zn moves furthest.", "The spectrum has no gap wider than 6 cm⁻¹.", "The dispersion's lines are in the reciprocal axes of the conventional cell, and run from Γ up to the wave that doubles the primitive cell. A point with * is interpolated, which is least sure for the lowest branches, and can make a real mode imaginary, or an imaginary one real. At ζ = 0 the longitudinal modes have their shift for that direction."]}, "run_times": {"this_property": ["r²SCAN single point, 41 runs: from 8 s (8 atoms, 128 k-points) to 18 s (16 atoms, 4×4×4 k-mesh) on 4 vCPUs (AMD EPYC), summing to 9.1 min.", "r²SCAN single point, 14 runs (32 atoms, 32 k-points): 8 to 13 s each on 16 vCPUs (AMD EPYC), summing to 2.5 min.", "r²SCAN DFPT permittivity and Born charges with their ground state (8 atoms, 120 k-points, further k-points of its own for the field's response): 13 s on 4 vCPUs (AMD EPYC).", "phonopy, phonon spectrum and thermal properties from given force constants (8 atoms): 3 s on 4 vCPUs (AMD EPYC).", "phonopy, phonon spectrum and thermal properties from given force constants (8 atoms): 7 s on 1 vCPU (Intel Xeon).", "phonopy, phonon density of states from given force constants (8 atoms): 3 s on 1 vCPU (Intel Xeon).", "phonopy, phonon dispersion from given force constants (8 atoms): 1 s on 1 vCPU (Intel Xeon).", "Together these used 77 vCPU-minutes."]}}